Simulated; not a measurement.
{"formula": "K3BiO3", "space_group": "I-43m", "property": "electronic permittivity and Born charges", "method": {"name": "HSE06 perturbation theory, with the ions held, on the structure from r²SCAN", "program": "dft", "known_error": "In our tests of HSE06 on 19 crystals without moments, the electronic permittivity was typically 2% from the measured one, and at worst 35% too low."}, "notes": ["The indices and the reflectance, at normal incidence, hold well below the gap and above the vibrations, and the polarisability is by Clausius and Mossotti's relation.", "Tensors have x along a and y in the plane of a and b, and a Born tensor is that of the atom at its site's listed position, with a row for each direction of the field.", "The structure's stability wasn't tested in HSE06.", "The values leave out spin–orbit coupling.", "The remaining notes are on the crystal's structure and ground state.", "With spin–orbit coupling a gap in r²SCAN is usually too narrow, so it needn't be nearer the real one than the gap without."], "caution": "The crystal's structure or ground state is in some doubt; see the notes after the results.", "structure": {"cell": {"a": 10.69}, "sites": [["K", "24g", 0.1217, 0.1217, 0.3944], ["Bi", "8c", 0.3522, 0.3522, 0.3522], ["O", "24g", 0.1321, 0.1321, 0.6592]], "relaxed_in": "r²SCAN", "starting_structure": "a calculated one from the Materials Project"}, "values": {"electronic_permittivity": 2.88, "refractive_index": 1.7, "principal_refractive_indices": [1.697, 1.697, 1.697], "birefringence": 0.0, "reflectance_below_the_gap": 0.067, "electronic_polarisability_Å3_per_formula_unit": 14.0, "electronic_permittivity_tensor": [[2.88, 0, 0], [0, 2.88, 0], [0, 0, 2.88]], "born_charges_e": [{"site": "K", "mean": 1.17, "tensor": [[1.2, 0.14, 0.07], [0.14, 1.2, 0.07], [0.11, 0.11, 1.11]]}, {"site": "Bi", "mean": 1.92, "tensor": [[1.92, -0.21, -0.21], [-0.21, 1.92, -0.21], [-0.21, -0.21, 1.92]]}, {"site": "O", "mean": -1.81, "tensor": [[-1.35, -0.02, -0.24], [-0.02, -1.35, -0.24], [-0.05, -0.05, -2.72]]}]}, "ground_state": {"method": "r²SCAN", "program": "dft", "energy_above_hull_meV_per_atom": 0, "magnetic_order": "none"}, "notes_on_the_results": {"notes": ["The remaining notes are on the crystal's structure and ground state.", "Learned potentials relaxed some other structures of this formula and put them higher, and DFT didn't calculate them, so one may still be lower.", "Without spin–orbit coupling, a wide gap in r²SCAN of an oxide of Bi is typically within about 10% of the measured edge of absorption."]}, "run_times": {"this_property": ["HSE06 single point (28 atoms, 2×2×2 k-mesh): 22 s on 16 vCPUs (AMD EPYC).", "HSE06 DFPT permittivity and Born charges with their ground state (28 atoms, 2×2×2 k-mesh, further k-points of its own for the field's response): 58 s on 32 vCPUs (AMD EPYC).", "Together these used 37 vCPU-minutes."]}}